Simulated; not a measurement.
{"formula": "C14H8N4S6", "space_group": "P-1", "property": "effective masses", "method": {"name": "r²SCAN+rVV10 without spin–orbit coupling or phonons, as the bare bands' conductivity masses, averaged over each edge's carriers at 300 K", "program": "The DFT code and BoltzTraP2 26.3.1", "known_error": "We have no test on crystals of molecules or on bands as narrow as its electrons', whose masses depend strongly on the functional, and whose real carriers often hop as small polarons."}, "notes": ["A carrier's mass is the harmonic mean over directions.", "The distance to the next band is the least at one k-point, among the states within 0.1 eV of the edge.", "Values are capped at 50 mₑ. A heavier mass is only rough, and the interpolation's noise can make it far too light.", "Coordinates of k are in the reciprocal axes of the conventional cell."], "caution": "Some of these results are doubtful; see the notes after them.", "values": {"electron_mass_mₑ": 4.6, "electron_masses_by_direction_mₑ": {"along a": 1.7, "at 4° from the normal to the ac plane": 14, "normal to the ab plane": "over 50"}, "electron_density_of_states_mass_mₑ": 6.4, "effective_density_of_conduction_states_at_300_K_per_cm3": 4e+20, "conduction_bottom_at": "zone-boundary point k = (0, 0.5, 0)", "distance_to_the_next_conduction_band_eV": 0.01, "hole_mass_mₑ": 2.4, "hole_masses_by_direction_mₑ": {"at 4° from a": 0.91, "at 6° from the normal to the ac plane": 5.9, "normal to the ab plane": "over 50"}, "hole_density_of_states_mass_mₑ": 3.3, "effective_density_of_valence_states_at_300_K_per_cm3": 1.5e+20, "valence_top_at": "zone-boundary point k = (0, 0, 0.5)", "distance_to_the_next_valence_band_eV": 0.15}, "structure": {"cell": {"a": 7.166, "b": 8.2, "c": 15.253, "alpha": 82.57, "beta": 77.01, "gamma": 73.09}, "sites": [["C", "2i", 0.0134, 0.2493, 0.0071], ["C", "2i", 0.0167, 0.9378, 0.2124], ["C", "2i", 0.0453, 0.8544, 0.1334], ["C", "2i", 0.0955, 0.2708, 0.0749], ["C", "2i", 0.1577, 0.3708, 0.2179], ["C", "2i", 0.1383, 0.4286, 0.6597], ["C", "2i", 0.1775, 0.6402, 0.5307], ["C", "2i", 0.2224, 0.7446, 0.0976], ["C", "2i", 0.2472, 0.561, 0.6124], ["C", "2i", 0.3179, 0.0568, 0.3905], ["C", "2i", 0.3293, 0.2533, 0.1856], ["C", "2i", 0.3698, 0.1586, 0.4473], ["C", "2i", 0.3888, 0.701, 0.1388], ["C", "2i", 0.4854, 0.0048, 0.309], ["H", "2i", 0.1555, 0.331, 0.6141], ["H", "2i", 0.1794, 0.1285, 0.3693], ["H", "2i", 0.2017, 0.3669, 0.7184], ["H", "2i", 0.2296, 0.6617, 0.6566], ["H", "2i", 0.2904, 0.9419, 0.43], ["H", "2i", 0.4066, 0.4981, 0.5946], ["H", "2i", 0.3748, 0.0602, 0.6691], ["H", "2i", 0.4498, 0.9192, 0.2702], ["N", "2i", 0.0099, 0.9914, 0.723], ["N", "2i", 0.1167, 0.7036, 0.467], ["N", "2i", 0.4203, 0.2372, 0.4905], ["N", "2i", 0.4767, 0.3363, 0.8254], ["S", "2i", 0.0358, 0.5889, 0.8411], ["S", "2i", 0.1296, 0.491, 0.3084], ["S", "2i", 0.1518, 0.1121, 0.9214], ["S", "2i", 0.2365, 0.6503, 0], ["S", "2i", 0.3406, 0.1652, 0.0845], ["S", "2i", 0.4604, 0.8142, 0.7658]], "relaxed_in": "r²SCAN+rVV10", "starting_structure": "a measured one from the Crystallography Open Database"}, "ground_state": {"method": "r²SCAN+rVV10", "program": "dft", "energy_above_hull_meV_per_atom": 364, "magnetic_order": "none"}, "notes_on_the_results": {"notes": ["Electrons, whose edge lies at the zone-boundary point k = (0, 0.5, 0): 1.74 mₑ along a, 13.9 at 4° from the normal to the ac plane and 6100 normal to the ab plane, with a harmonic mean of 4.64. Their density-of-states mass, with all bands and valleys, is 6.38 mₑ. At the edge's own wavevector, the next band lies 0.02 eV higher. Among the states within 0.1 eV of the edge, that vertical distance falls to about 0.01 eV.", "Holes, whose edge lies at the zone-boundary point k = (0, 0, 0.5): 0.91 mₑ at 4° from a, 5.94 at 6° from the normal to the ac plane and 1900 normal to the ab plane, with a harmonic mean of 2.36. Their density-of-states mass, with all bands and valleys, is 3.29 mₑ. At the edge's own wavevector, the next band lies 0.33 eV lower. Among the states within 0.1 eV of the edge, that vertical distance falls to about 0.15 eV.", "The gap of these bands, 0.59 eV, is well under HSE06's with spin–orbit coupling, 1.26, so their edges may be other states than the real ones, or have other shapes.", "The remaining notes are on the crystal's structure and ground state.", "Its volume ends 6% smaller than in the measured structure from which it began. The calculation leaves out thermal and zero-point expansion.", "In our tests on crystals of molecules, so narrow a gap in r²SCAN+rVV10 was typically 25 to 40% narrower than HSE06's, which may itself be too narrow."]}, "run_times": {"this_property": ["r²SCAN+rVV10 single point with band energies, 5 runs (64 atoms, 30 k-points): from 25 s (bands at 1 k-point) to 2.2 min (bands at 320 k-points) on 16 vCPUs, summing to 5.8 min.", "BoltzTraP2, band interpolation and Boltzmann transport (64 atoms, 4 bands, 168 irreducible k-points): 3 s on 4 vCPUs (AMD EPYC).", "Together these used 93 vCPU-minutes."]}}